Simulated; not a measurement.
{"formula": "Fe4TeSe3", "space_group": "Amm2", "property": "refractive index and optical absorption", "method": {"name": "r²SCAN+rVV10 by independent particles, moved to HSE06's gap, without excitons, local fields, phonons or spin–orbit coupling", "program": "The DFT code for HSE06 without symmetry, with its own PAW data, and the DFT code for the rest", "known_error": "We have no test on magnets, and in our tests on 54 other crystals with direct gaps over 1.2 eV, it missed the refractive index measured below the gap by 3% on average."}, "notes": ["The shift exceeds the gap that it corrects, so the strength of the absorption near the edge is uncertain. Where that absorption is strong, the index is uncertain too, even at long wavelengths. In a magnet one shift for all transitions is crude, and those within an ion's own shell, which colour many such crystals, are missing. Its magnetic order, with its orbitals, has less symmetry than the given structure, and so adds to any difference between polarisations. Domains, or warmth, would average that part out. Local fields would lower the index and the absorption most for light polarised perpendicular to its layers. In our tests on four layered semiconductors, that index less the one within the layers was 0.2 to 0.6 too high, so a large birefringence may be half the real one, and a small one many times too small or of the wrong sign. If p, d or f levels of Te form a band edge, spin–orbit coupling mixes them, which can brighten a weak or forbidden transition, though not one that parity forbids, and can shrink the spread between polarisations.", "HSE06 can open a false gap in a magnetic chalcogenide, pnictide or intermetallic compound of V, Cr, Fe, Co or Ni that is really a metal, or make a real gap far too wide: in one of our tests three times the measured one.", "The onsets share the error of HSE06's gap. In our tests on 44 magnetic insulators of 3d metals, HSE06 missed the measured gap, mostly an edge of absorption, by 0.7 eV on average, and was usually too wide.", "The remaining notes are on the crystal's structure and ground state.", "In square sheets of Fe in tetrahedra, r²SCAN gives moments that are too large, and often a gap. Real crystals with such sheets are mostly metals, with smaller moments or, as in FeSe and LiFeAs, no magnetic order.", "r²SCAN+rVV10 can choose the wrong magnetic order, or give one to a crystal that really has none."], "caution": "Some of these results are doubtful; see the notes after them.", "values": {"refractive_index_at_long_wavelengths": 2.95, "electronic_permittivity": 8.77, "refractive_index_at_589_nm": 3.5, "refractive_index_at_589_nm_by_polarisation": {"along a": 3.86, "along b": 3.82, "along c": 2.81}, "birefringence_at_long_wavelengths": 0.692, "birefringence_at_589_nm": 1.077, "abbe_number": null, "onset_of_direct_absorption_at_1_per_μm_eV": 1.92, "onset_above_band_gap_eV": 0.03, "onset_of_direct_absorption_at_10_per_μm_eV": 2.31, "direct_absorption_at_589_nm_per_μm": 1.9, "efficiency_of_an_ideal_solar_cell_0.5_μm_thick_by_direct_absorption_percent": 23.2}, "structure": {"cell": {"a": 3.939, "b": 7.865, "c": 11.464}, "sites": [["Fe", "2a", 0, 0, -0.0022], ["Fe", "2a", 0, 0, 0.5], ["Fe", "4e", 0.5, 0.2519, 0.4993], ["Te", "2b", 0.5, 0, 0.3523], ["Se", "2b", 0.5, 0, 0.8735], ["Se", "4d", 0, 0.2496, 0.6232]], "relaxed_in": "r²SCAN+rVV10", "starting_structure": "a calculated one from the Materials Project"}, "ground_state": {"method": "r²SCAN+rVV10", "program": "dft", "energy_above_hull_meV_per_atom": 3, "magnetic_order": "antiferromagnetic"}, "notes_on_the_results": {"notes": ["Every transition is moved up by 1.30 eV, which makes the least direct gap 1.91 eV, as in HSE06. The band gap in HSE06 is 1.89 eV, and without phonons nothing is absorbed between the two. The spectrum's run in the DFT code moved the transitions up by 0.85 eV, and our own script moved them from there to HSE06's direct gap, keeping their dipoles and finding the change in ε₁ by the Kramers–Kronig relation.", "Those HSE06 gaps are of the lowest state from five starts without symmetry, on the same structure, which wasn't relaxed in that state. The spectrum's shape is still that of r²SCAN+rVV10's own state, whose orbitals may be filled another way, so it's less sure than usual, above all near the edge.", "The transition across r²SCAN+rVV10's least direct gap is weak: its Kane energy 2|p|²/m is 0.06 eV, as a mean over polarisations (0.09 along a, 0.09 along b and 0.00 along c). The first transition at that point whose mean Kane energy is 1 eV or more lies 1.43 eV higher.", "Some polarisation reaches 1 per μm at 1.91 eV, and at 2.20 eV all of them do, a spread of 0.30 eV. By axis, it is first reached at 1.91 eV along a, 1.91 eV along b and 2.20 eV along c.", "Up to 9 eV, the mean ε₂, smoothed, has peaks of 14 at 3.3 eV and 6.4 at 7.4 eV.", "Light of 589 nm lies above the direct gap, so the index there is the real part of a complex one, which we haven't tested and which can change fast with the wavelength. The mean index rises by 0.3800 from 656 to 486 nm, for an Abbe number of 6.6, which doesn't count, since the crystal absorbs at or near those wavelengths.", "The mean indices, the absorption, its onsets and the efficiency are from n and k averaged over the three principal polarisations, whose permittivities are the eigenvalues of the complex tensor. The electronic permittivity is the mean of those eigenvalues in the static limit, and so needn't be the mean index squared. At 589 nm the three polarisations have indices of 2.81, 3.80 and 3.89, and coefficients 4πk/λ of 0.39, 0.86 and 4.4 per μm. The calculated state has less symmetry than the space group, so the principal polarisations aren't those that the space group singles out, and this spectrum is that of one domain. The onsets that are given for single polarisations are for linear ones, which needn't be these. Where the polarisations differ much, a real film or powder can be far from their mean, depending on its grains' size and orientation.", "Sunlight (AM1.5G) offers 17.3 mA/cm² above the band gap of 1.89 eV, of which a film 500 nm thick on a mirror, with no reflection at its front, absorbs 15.9. With only the radiative loss of a perfect absorber with that gap, a film's efficiency would be 23.2%. That is as uncertain as the absorption near the edge.", "The order of its spins splits polarisations that the given structure makes alike, so the spread of the onsets is unsure, and the birefringence may owe something to that order.", "The remaining notes are on the crystal's structure and ground state.", "In its magnetic order, a distortion strains the crystal by up to 2.8% and shifts atoms by up to 0.02 Å, which is averaged out in the structure that is given."]}, "run_times": {"this_property": ["HSE06 single point with band energies (16 atoms, 3×3×3 k-mesh, bands at 6 k-points, spin-polarised): 2.4 min on 16 vCPUs (AMD EPYC).", "HSE06 single point with band energies (16 atoms, 3×3×3 k-mesh, spin-polarised, from the usual start, bands at 6 k-points): 12 min on 16 vCPUs (Intel Xeon).", "HSE06 search for a lower state (16 atoms, 3×3×3 k-mesh, spin-polarised, without symmetry, with all 5 starts and their SCFs on moved atoms, bands at 8 k-points): 36 min on 16 vCPUs (Intel Xeon).", "r²SCAN+rVV10 single point with independent-particle optics, 2 runs (16 atoms, 128 k-points, spin-polarised): 2.5 min (1 k-point for the optics, 64 empty bands) and 38 min (107 empty bands) on 16 vCPUs (AMD EPYC).", "Together these used 24 vCPU-hours.", "Of these, the runs added for an absorption spectrum (methods run: r²SCAN+rVV10) used 11 vCPU-hours.", "A calculation may also rest on runs that weren't added for it."]}}